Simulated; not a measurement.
{"formula": "Sc2Ta4C3P3", "space_group": "C2/c", "property": "relaxed structure and formation energy", "method": {"name": "r²SCAN", "program": "dft", "known_error": "On compounds other than oxides and halides in our tests, it missed measured formation enthalpies by 0.06 eV per atom and volumes by 1.6% on average. Its competing phases and elements may have used any of our builds. Put on one zero, their energies agreed within 0.13 meV per atom in nine of ten, but about one magnetic run in fifty ended in another state."}, "notes": ["A learned potential took the relaxation's first steps, and DFT finished it. No distortion of lower symmetry was looked for, except any that an order of spins or orbitals brings, so the crystal may be unstable against one.", "The values with spin–orbit coupling rest on a further run, with no atom moved. All the others leave it out.", "The hull is built from a list of measured and predicted phases of these elements, in the same method. Most of those were relaxed by a learned potential and then loosely by DFT, which in a few left the potential's cell as it was.", "In our tests the cohesive energies of 22 transition metals missed by 0.4 eV per atom on average, and a compound carries its elements' errors in proportion.", "The states at the Fermi level are averaged over about 0.1 eV.", "A label such as Ta1 counts that element's sites, in the structure's order.", "Our list of phases has no other structure of this formula, so none was compared."], "structure": {"cell": {"a": 9.938, "b": 5.746, "c": 12.138, "beta": 105.86}, "sites": [["Sc", "8f", 0.045, 0.081, 0.8932], ["Ta", "8f", 0.1163, 0.4115, 0.0998], ["Ta", "8f", 0.2193, 0.419, 0.4002], ["C", "4c", 0.25, 0.25, 0], ["C", "8f", 0.0855, 0.2564, 0.5], ["P", "4e", 0, 0.576, 0.25], ["P", "8f", 0.1705, 0.0869, 0.2507]], "relaxed_in": "r²SCAN", "before_relaxation": {"source": "a calculated one from the Open Quantum Materials Database", "space_group": "C2/c", "cell": {"a": 9.922, "b": 5.735, "c": 12.225, "beta": 105.72}, "sites": [["Sc", "8f", 0.0455, 0.0814, 0.8937], ["Ta", "8f", 0.1163, 0.4114, 0.1], ["Ta", "8f", 0.2191, 0.4187, 0.4], ["C", "4c", 0.25, 0.25, 0], ["C", "8f", 0.0855, 0.2562, 0.5], ["P", "4e", 0, 0.5767, 0.25], ["P", "8f", 0.1698, 0.086, 0.2507]]}}, "values": {"formation_energy_eV_per_atom": -0.983, "energy_above_hull_meV_per_atom": 96, "cohesive_energy_eV_per_atom": 7.06, "band_gap_eV": 0.0, "states_at_fermi_level_per_eV_per_atom": 0.26, "unenhanced_sommerfeld_coefficient_mJ_per_K2_per_mol_of_atoms": 0.61, "density_g_per_cm3": 9.39, "volume_Å3_per_atom": 13.89, "magnetic_order": "none", "formation_energy_with_spin_orbit_eV_per_atom": -0.98, "band_gap_with_spin_orbit_eV": 0.0, "states_at_fermi_level_with_spin_orbit_per_eV_per_atom": 0.26, "dimensions_of_bonding": 3, "is_polar": false, "nearest_neighbours_Å": {"Ta–C": 2.23, "Sc–C": 2.3, "Sc–P": 2.55}, "neighbours": {"Sc": "3 C (1 at 2.30 and 2 at 2.31 Å), 3 P (1 at 2.55, 1 at 2.58 and 1 at 2.59 Å), 8 Ta (2 at 3.07, 2 at 3.26 and 4 at 3.34 Å) and 2 Sc at 3.11 and 3.35 Å [ScC₃P₃ octahedron, angles 82 to 95°]", "Ta1 and Ta2": "3 C at 2.23 to 2.24 Å, 3 P at 2.57 to 2.59 Å, 6 Ta at 3.03 to 3.51 Å and 4 Sc at 3.07 to 3.34 Å [TaC₃P₃ octahedron, angles 79 to 97°]", "C1 and C2": "4 Ta at 2.23 to 2.24 Å and 2 Sc at 2.30 to 2.31 Å", "P1 and P2": "2 Sc at 2.55 to 2.59 Å and 4 Ta at 2.57 to 2.59 Å"}, "lowest_mixture_of_other_formulas": [{"formula": "TaC", "space_group": "Fm-3m", "share_of_atoms": 0.5, "formation_energy_eV_per_atom": -0.688, "structure_is_from": "the Materials Project"}, {"formula": "ScP", "space_group": "Fm-3m", "share_of_atoms": 0.333, "formation_energy_eV_per_atom": -1.693, "structure_is_from": "the Materials Project"}, {"formula": "TaP", "space_group": "I4_1md", "share_of_atoms": 0.167, "formation_energy_eV_per_atom": -1.028, "structure_is_from": "the Materials Project"}], "energy_above_that_mixture_meV_per_atom": 96}, "notes_on_the_results": {"notes": ["Through its 3 C and 3 P, Sc shares a face with 1 Sc, edges with 1 Sc and 8 Ta, and corners with 1 Sc (Sc–C–Sc 180°) and 8 Ta. Through its 3 C and 3 P, each Ta shares a face with 1 Ta, edges with 4 Sc and 5 Ta, and corners with 4 Sc and 5 Ta (Ta–C/P–Ta 137 to 180°).", "The formation energy is relative to hcp Sc (ferromagnetic in r²SCAN, unlike the real metal; the moments lower that metal by about 40 meV per Sc atom), bcc Ta, graphite and black P (measured enthalpies usually start from red P or else from white P, which lies higher).", "No lower state came from starting with parallel spins."]}, "run_times": {"relaxation_and_ground_state": ["The learned potential PET-MAD, first guess at the structure, which DFT may not use (24 atoms): 17 s on 4 vCPUs (AMD EPYC).", "r²SCAN single point, 5 runs (24 atoms): from 12 s (96 k-points, spin-polarised, light settings) to 18 s (288 k-points) on 16 vCPUs, summing to 75 s.", "r²SCAN relaxation (24 atoms, 144 k-points, 6 steps): 35 s on 16 vCPUs (Intel Xeon).", "r²SCAN single point with band energies (24 atoms, 144 k-points, bands at 194 k-points): 20 s on 16 vCPUs (AMD EPYC).", "r²SCAN single point with density of states (24 atoms, 64 k-points, 512-point k-mesh for the density of states): 19 s on 16 vCPUs (Intel Xeon).", "r²SCAN+SOC single point with density of states (24 atoms, 64 k-points, 512-point k-mesh for the density of states): 56 s on 16 vCPUs (AMD EPYC).", "Together these used 56 vCPU-minutes."]}}